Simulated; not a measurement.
{"material": "Ru(0001) on ZnTiO₃(10−14) (ilmenite structure)", "family": "metal films on oxides and halides", "design": {"metal": "Ru(0001)", "substrate": "ZnTiO3(10-14)"}, "interface": "Ru(0001) on ZnTiO₃(10−14) (ilmenite structure)", "metal_structure": "hcp", "model": "A clean film on a clean face, at 0 K. It is strained to a common cell with at least six of its atoms to a layer, and never to a smaller one or a multiple of that, even where the two lattices match, so it usually meets the face at many different sites. The work of adhesion is the work to part them, or twice the metal's surface energy if that is less. The contact angle follows from it by the Young–Dupré equation.", "method": "r²SCAN+rVV10 with PAW at 450 eV, in the DFT code. The learned potential PET-MAD searched for the face's reconstruction and the film's placing, and DFT relaxed the lowest that it found, with the ceramic's lower half held and the film's outer layers rigid. There is no dipole correction. Each material's crystal and surface energy, and an insulator's band edges, were calculated once beforehand, and aren't among this design's timed runs.", "check_against_measurements": {"summary": "The work of adhesion was compared with published wetting, mostly read at second hand (Harding 1970, Ogino 1973, Li 1992, Gladkikh 2015, and others). Nearly all is of liquid drops, whose works were divided by 0.78, the median ratio of the liquids' measured tensions to the calculated surface energies. On 46 pairs, changes were 0.73 J/m² off, against 0.84 for predicting none, but changes of substrate alone were no better than predicting none, and Fe, Co and Ni on silica came out about 1 J/m² too low. So the least change is supported only for a change of metal. A single contact angle, fitted to all pairs, does better, at 0.60. Pairs that reacted in the laboratory were left out, though some are allowed here, such as Ti on MgO. The angle was not scored, and the height and the barrier are unchecked. Three pairs that were found later, on Y₂O₃ and BaTiO₃, were missed by 0.4 to 0.6 J/m², and leave those figures nearly as they are. Only 16 of the listed crystals were compared, so the rest are unchecked, as are films of Sb, Bi and compounds.", "properties": {"work of adhesion": {"bar": "missed, with an error in a change of 0.73 J/m² where at most 0.45 was allowed, and 73% of signs right where 80% were needed", "least_change_taken_as_resolved": "0.8 J/m²"}}, "failed": {"a work of adhesion's change between two substrates": "an error in a change of 0.68 J/m², against a bar of 0.45 and 0.60 for predicting no change"}}, "warnings": ["There is no Hubbard U, and no spin unless the metal is a magnet, so electrons that pass to the oxide's cations are poorly described."], "work_of_adhesion_J_per_m2": 1.63, "work_to_part_J_per_m2": 1.63, "work_to_part_before_sides_relax_J_per_m2": 2.78, "work_to_part_by_PET_MAD_J_per_m2": 0.93, "given_back_as_sides_relax_J_per_m2": {"film": 0.08, "ceramic": 1.08}, "contact_angle_degrees": 120, "metal_surface_energy_J_per_m2": 3.24, "ceramic_surface_energy_mean_of_both_faces_J_per_m2": 1.14, "first_layer_above_highest_ceramic_atom_angstrom": 1.6, "first_layer_to_nearest_ceramic_atom": {"Ru–O": {"least_angstrom": 1.95, "mean_angstrom": 2.49, "film_atoms": 12, "film_atoms_near_the_least": 7, "near_means_within_angstrom": 0.35}, "Ru–Ti": {"least_angstrom": 2.75, "mean_angstrom": 3.48, "film_atoms": 12, "film_atoms_near_the_least": 2, "near_means_within_angstrom": 0.35}, "Ru–Zn": {"least_angstrom": 2.62, "mean_angstrom": 3.28, "film_atoms": 12, "film_atoms_near_the_least": 5, "near_means_within_angstrom": 0.35}}, "in_the_top_angstrom_of_a_cell_of_the_bare_face": "3 O and 1 Ti", "area_angstrom2": 75.3, "film_principal_strains": [0.0624, -0.0615], "angle_as_laid_between_film_shortest_in_plane_bond_and_face_shortest_repeat_degrees": 0.0, "k_mesh": [5, 2, 1], "electron_barrier_with_HSE06_edges_eV": 1.59, "ceramic_HSE06_gap_on_its_mesh_eV": 4.86, "barrier_range_over_the_middle_atoms_eV": 0.37, "barrier_definition": "The bulk's HSE06 conduction edge, lined up on the electrostatic potential at the slab's middle atoms, less the slab's r²SCAN+rVV10 Fermi level. The range is the span of those atoms' line-ups. That span is between single sites of a thin, relaxed slab, and isn't the mean's error. In 173 test designs the innermost atoms alone moved the mean by at most about 0.25 eV.", "bulk_HSE06_and_r2SCAN_edges_seconds_on_16_CPUs": 42, "crystals": ["ZnTiO₃ is indexed in R-3, with a = 5.060 Å, c = 13.821 Å, as DFT relaxed it. It started from the Materials Project's entry mp-14142, which PET-MAD relaxed first."], "structure_relaxed_by_PET_MAD": {"cell_angstrom": [[-2.845, 4.184, 0.0], [-12.305, -8.368, 0.0], [0.0, 0.0, 29.586]], "elements": ["O", "O", "O", "O", "O", "O", "Ti", "Ti", "Zn", "Zn", "Zn", "Zn", "Ti", "Ti", "O", "O", "O", "O", "O", "O", "O", "O", "O", "O", "O", "O", "Ti", "Ti", "Zn", "Zn", "Zn", "Zn", "Ti", "Ti", "O", "O", "O", "O", "O", "O", "O", "O", "O", "O", "O", "O", "Ti", "Ti", "Zn", "Zn", "Zn", "Zn", "Ti", "Ti", "O", "O", "O", "O", "O", "O", "O", "O", "O", "O", "O", "O", "Ti", "Ti", "Zn", "Zn", "Zn", "Zn", "Ti", "Ti", "O", "O", "O", "O", "O", "O", "Ru", "Ru", "Ru", "Ru", "Ru", "Ru", "Ru", "Ru", "Ru", "Ru", "Ru", "Ru", "Ru", "Ru", "Ru", "Ru", "Ru", "Ru", "Ru", "Ru", "Ru", "Ru", "Ru", "Ru", "Ru", "Ru", "Ru", "Ru", "Ru", "Ru", "Ru", "Ru", "Ru", "Ru", "Ru", "Ru", "Ru", "Ru", "Ru", "Ru", "Ru", "Ru", "Ru", "Ru", "Ru", "Ru", "Ru", "Ru"], "positions_angstrom": [[-6.802, -0.407, 5.5], [-12.955, -4.591, 5.5], [-3.359, 2.969, 6.198], [-9.512, -1.215, 6.198], [-4.356, -2.062, 6.19], [-10.509, -6.246, 6.19], [-8.301, 0.17, 6.454], [-14.453, -4.013, 6.454], [-5.315, 2.352, 6.655], [-11.468, -1.832, 6.655], [-2.583, 1.361, 7.048], [-8.736, -2.823, 7.048], [-5.7, -1.007, 6.8], [-11.852, -5.19, 6.8], [-6.77, -2.7, 7.012], [-12.923, -6.884, 7.012], [-4.623, 0.599, 7.207], [-10.775, -3.585, 7.207], [-7.396, -0.216, 7.992], [-13.548, -4.4, 7.992], [-2.479, -0.523, 8.17], [-8.632, -4.707, 8.17], [-5.168, -1.37, 8.869], [-11.32, -5.554, 8.869], [-3.055, 1.973, 8.982], [-9.208, -2.211, 8.982], [-4.18, 0.177, 9.166], [-10.333, -4.007, 9.166], [-7.226, -1.888, 9.307], [-13.379, -6.072, 9.307], [-7.356, 1.056, 9.562], [-13.509, -3.128, 9.562], [-4.332, 3.15, 9.673], [-10.484, -1.034, 9.673], [-5.409, 1.385, 9.889], [-11.561, -2.799, 9.889], [-0.46, 0.512, 9.955], [-6.612, -3.672, 9.955], [-3.132, -0.254, 10.688], [-9.285, -4.438, 10.688], [-7.227, -0.674, 10.91], [-13.417, -4.867, 10.992], [-3.776, 2.717, 11.658], [-9.893, -1.458, 11.588], [-4.965, -2.324, 11.679], [-11.166, -6.526, 11.727], [-6.023, -4.103, 11.892], [-12.204, -8.293, 11.97], [-3.016, -2.023, 11.969], [-9.187, -6.269, 11.905], [-3.104, 0.944, 12.298], [-9.191, -3.203, 12.246], [-6.274, -1.215, 12.406], [-12.449, -5.419, 12.494], [-1.175, 1.244, 12.651], [-7.263, -2.932, 12.618], [-5.249, 0.387, 12.745], [-11.418, -3.813, 12.747], [-7.885, -0.39, 13.415], [-14.102, -4.574, 13.576], [-3.078, -0.819, 13.627], [-9.081, -5.049, 13.485], [-5.775, -1.601, 14.408], [-11.811, -5.758, 14.449], [-3.693, 1.762, 14.498], [-9.556, -2.469, 14.223], [-4.747, -0.008, 14.605], [-10.709, -4.22, 14.536], [-1.831, 2.317, 15.155], [-7.762, -2.103, 15.025], [-5.105, -3.368, 15.011], [-11.443, -7.551, 15.261], [-2.071, -1.189, 15.141], [-8.006, -5.465, 14.922], [-6.06, 1.01, 15.472], [-11.571, -2.964, 15.658], [-1.213, 0.427, 15.44], [-6.976, -3.986, 15.456], [-3.736, -0.586, 16.107], [-9.538, -4.704, 15.855], [-12.322, -4.888, 17.724], [-13.743, -2.785, 17.774], [-15.002, -5.194, 17.667], [-16.326, -7.567, 17.747], [-16.443, -3.144, 17.628], [-17.828, -5.532, 17.793], [-19.015, -7.896, 17.582], [-20.526, -10.408, 17.706], [-20.685, -5.948, 17.755], [-21.887, -8.335, 17.585], [-23.348, -10.9, 17.701], [-24.635, -8.689, 17.781], [-12.273, -3.322, 19.825], [-13.642, -1.187, 19.823], [-15.018, -3.651, 19.794], [-16.341, -6.071, 19.808], [-13.607, -5.765, 19.756], [-17.735, -3.953, 19.8], [-19.165, -6.474, 19.804], [-20.397, -8.843, 19.729], [-17.665, -8.498, 19.791], [-21.93, -6.837, 19.767], [-23.174, -9.232, 19.766], [-21.812, -11.332, 19.802], [-12.248, -4.83, 21.958], [-13.67, -2.738, 21.958], [-15.01, -5.179, 21.958], [-16.349, -7.619, 21.958], [-16.432, -3.087, 21.958], [-17.772, -5.527, 21.958], [-19.111, -7.968, 21.958], [-20.451, -10.409, 21.958], [-20.534, -5.876, 21.958], [-21.873, -8.317, 21.958], [-23.213, -10.757, 21.958], [-24.636, -8.665, 21.958], [-12.275, -3.319, 24.086], [-13.698, -1.227, 24.086], [-15.038, -3.668, 24.086], [-16.377, -6.108, 24.086], [-13.615, -5.76, 24.086], [-17.8, -4.017, 24.086], [-19.139, -6.457, 24.086], [-20.478, -8.898, 24.086], [-17.716, -8.549, 24.086], [-21.901, -6.806, 24.086], [-23.241, -9.246, 24.086], [-21.818, -11.338, 24.086]]}, "structure_relaxed_by_DFT": {"cell_angstrom": [[-2.845, 4.184, 0.0], [-12.305, -8.368, 0.0], [0.0, 0.0, 29.586]], "elements": ["O", "O", "O", "O", "O", "O", "Ti", "Ti", "Zn", "Zn", "Zn", "Zn", "Ti", "Ti", "O", "O", "O", "O", "O", "O", "O", "O", "O", "O", "O", "O", "Ti", "Ti", "Zn", "Zn", "Zn", "Zn", "Ti", "Ti", "O", "O", "O", "O", "O", "O", "O", "O", "O", "O", "O", "O", "Ti", "Ti", "Zn", "Zn", "Zn", "Zn", "Ti", "Ti", "O", "O", "O", "O", "O", "O", "O", "O", "O", "O", "O", "O", "Ti", "Ti", "Zn", "Zn", "Zn", "Zn", "Ti", "Ti", "O", "O", "O", "O", "O", "O", "Ru", "Ru", "Ru", "Ru", "Ru", "Ru", "Ru", "Ru", "Ru", "Ru", "Ru", "Ru", "Ru", "Ru", "Ru", "Ru", "Ru", "Ru", "Ru", "Ru", "Ru", "Ru", "Ru", "Ru", "Ru", "Ru", "Ru", "Ru", "Ru", "Ru", "Ru", "Ru", "Ru", "Ru", "Ru", "Ru", "Ru", "Ru", "Ru", "Ru", "Ru", "Ru", "Ru", "Ru", "Ru", "Ru", "Ru", "Ru"], "positions_angstrom": [[-6.802, -0.407, 5.5], [-12.955, -4.591, 5.5], [-3.359, 2.969, 6.198], [-9.512, -1.215, 6.198], [-4.356, -2.062, 6.19], [-10.509, -6.246, 6.19], [-8.301, 0.17, 6.454], [-14.453, -4.013, 6.454], [-5.315, 2.352, 6.655], [-11.468, -1.832, 6.655], [-2.583, 1.361, 7.048], [-8.736, -2.823, 7.048], [-5.7, -1.007, 6.8], [-11.852, -5.19, 6.8], [-6.77, -2.7, 7.012], [-12.923, -6.884, 7.012], [-4.623, 0.599, 7.207], [-10.775, -3.585, 7.207], [-7.396, -0.216, 7.992], [-13.548, -4.4, 7.992], [-2.479, -0.523, 8.17], [-8.632, -4.707, 8.17], [-5.168, -1.37, 8.869], [-11.32, -5.554, 8.869], [-3.055, 1.973, 8.982], [-9.208, -2.211, 8.982], [-4.18, 0.177, 9.166], [-10.333, -4.007, 9.166], [-7.226, -1.888, 9.307], [-13.379, -6.072, 9.307], [-7.356, 1.056, 9.562], [-13.509, -3.128, 9.562], [-4.332, 3.15, 9.673], [-10.484, -1.034, 9.673], [-5.409, 1.385, 9.889], [-11.561, -2.799, 9.889], [-0.46, 0.512, 9.955], [-6.612, -3.672, 9.955], [-3.132, -0.254, 10.688], [-9.285, -4.438, 10.688], [-7.226, -0.676, 10.892], [-13.416, -4.86, 10.972], [-3.782, 2.718, 11.635], [-9.893, -1.465, 11.566], [-4.966, -2.333, 11.647], [-11.168, -6.53, 11.706], [-6.016, -4.111, 11.888], [-12.201, -8.291, 11.967], [-3.025, -2.032, 11.962], [-9.193, -6.278, 11.907], [-3.096, 0.961, 12.302], [-9.182, -3.202, 12.25], [-6.278, -1.233, 12.402], [-12.442, -5.416, 12.494], [-1.17, 1.244, 12.644], [-7.255, -2.941, 12.602], [-5.261, 0.381, 12.721], [-11.418, -3.817, 12.727], [-7.873, -0.397, 13.388], [-14.107, -4.58, 13.545], [-3.078, -0.813, 13.59], [-9.082, -5.06, 13.464], [-5.746, -1.612, 14.378], [-11.822, -5.747, 14.43], [-3.68, 1.749, 14.435], [-9.543, -2.492, 14.19], [-4.73, -0.026, 14.561], [-10.677, -4.227, 14.518], [-1.827, 2.316, 15.147], [-7.757, -2.14, 15.102], [-5.088, -3.398, 14.984], [-11.489, -7.561, 15.242], [-2.069, -1.219, 15.092], [-7.983, -5.483, 14.895], [-6.031, 1.022, 15.443], [-11.542, -2.97, 15.648], [-1.239, 0.404, 15.436], [-6.94, -4.024, 15.432], [-3.746, -0.621, 16.081], [-9.514, -4.723, 15.832], [-12.316, -4.895, 17.697], [-13.69, -2.754, 17.712], [-14.941, -5.186, 17.643], [-16.287, -7.539, 17.723], [-16.43, -3.166, 17.6], [-17.879, -5.512, 17.758], [-18.973, -7.886, 17.563], [-20.478, -10.397, 17.688], [-20.621, -5.938, 17.713], [-21.873, -8.318, 17.589], [-23.327, -10.913, 17.685], [-24.564, -8.664, 17.762], [-12.262, -3.318, 19.771], [-13.627, -1.195, 19.758], [-14.96, -3.623, 19.736], [-16.329, -6.058, 19.752], [-13.587, -5.757, 19.7], [-17.739, -3.963, 19.752], [-19.136, -6.463, 19.758], [-20.384, -8.848, 19.706], [-17.647, -8.5, 19.741], [-21.883, -6.798, 19.71], [-23.156, -9.232, 19.729], [-21.763, -11.312, 19.76], [-12.232, -4.824, 21.87], [-13.654, -2.732, 21.87], [-14.994, -5.173, 21.87], [-16.334, -7.613, 21.87], [-16.417, -3.081, 21.87], [-17.756, -5.521, 21.87], [-19.096, -7.962, 21.87], [-20.435, -10.403, 21.87], [-20.518, -5.87, 21.87], [-21.858, -8.311, 21.87], [-23.197, -10.751, 21.87], [-24.62, -8.659, 21.87], [-12.26, -3.313, 23.998], [-13.682, -1.221, 23.998], [-15.022, -3.662, 23.998], [-16.361, -6.102, 23.998], [-13.599, -5.754, 23.998], [-17.784, -4.011, 23.998], [-19.123, -6.451, 23.998], [-20.463, -8.892, 23.998], [-17.701, -8.543, 23.998], [-21.885, -6.8, 23.998], [-23.225, -9.24, 23.998], [-21.802, -11.332, 23.998]]}, "run_times": ["search of a film's placings with PET-MAD (128 atoms): 80 s on 16 vCPUs (AMD EPYC).", "r²SCAN+rVV10 relaxation of a slab, 5 runs (48 to 128 atoms): 175 to 588 s each on 16 vCPUs (AMD EPYC, Intel Xeon).", "r²SCAN+rVV10 levels of a slab (128 atoms): 150 s on 16 vCPUs (Intel Xeon)."]}